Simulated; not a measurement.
{"formula": "Y2ZrTe4", "space_group": "C2/m", "property": "Bader charges", "method": {"name": "r²SCAN+rVV10, with Bader's analysis of the density", "program": "our DFT code", "known_error": "In our tests on over 100 crystals, our DFT code's and VASP's mean charges of an element differed by 0.01 e in the median, and by about 0.3 e at most, in perchlorates, where our DFT code's match a calculation with all the electrons."}, "notes": ["A Bader charge is not an oxidation state: in a salt it's usually smaller, and in an alloy it also counts how the atoms share the space.", "Our own script averages the atoms' charges, and gives any maximum of the density on a bond between two like atoms of a non-metal or metalloid to those atoms.", "Electrons between the atoms, as in an electride, count as an atom's unless the density has a maximum there.", "The values leave out spin–orbit coupling."], "values": {"mean_charges_e": {"Y": 1.74, "Zr": 1.43, "Te": -1.23}, "mean_basin_volumes_Å3": {"Y": 16.5, "Zr": 17.0, "Te": 41.9}}, "structure": {"cell": {"a": 15.492, "b": 4.261, "c": 7.518, "beta": 118.75}, "sites": [["Y", "4i", 0.2516, 0, 0.2361], ["Zr", "2a", 0, 0, 0], ["Te", "4i", 0.1126, 0, 0.7804], ["Te", "4i", 0.3798, 0, 0.7108]], "relaxed_in": "r²SCAN+rVV10", "starting_structure": "a calculated one from the Alexandria database"}, "ground_state": {"method": "r²SCAN+rVV10", "program": "our DFT code", "energy_above_hull_meV_per_atom": 80, "magnetic_order": "none"}, "run_times": {"this_property": ["Our DFT code, r²SCAN+rVV10 single point with Bader charges (7 atoms, 432 k-points): 21 s on 16 vCPUs (Intel Xeon)."]}}